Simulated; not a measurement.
{"formula": "Mo5Mn", "space_group": "Cmmm", "property": "orbital make-up of the electronic states", "method": {"name": "r²SCAN, with Löwdin's projections of the states", "program": "our DFT code", "known_error": "In our tests on 61 crystals, our DFT code and VASP agreed within 0.05 eV on a centre and 1 point on a share nine times in ten, but another choice of orbitals often changes a share by 10 to 60% of itself, and typically moves a centre by 0.1 eV, or by 0.3 for an early metal's d and 0.7 for a metal's p."}, "notes": ["Our DFT code projects the states on free atoms' orbitals, made orthogonal by Löwdin's method, and our own script averages over energy, so counts and shares are approximate.", "A shell's centre is the mean energy of the middle 80% of its filled states, over all its element's atoms, and its marks are the means around their 10% and 90% points. Its count includes its share of the bonds, so a formally empty shell has one too.", "Energies are from the Fermi level, and states are counted down to −12 eV, or −17 for Mo 4d. A shell may have gaps between its marks, so its centre is a mean and needn't be a level. Weight in a distant band can pull a mark far out, and the centre too.", "Densities of states are of both spins, and are converged to about 5%, except beside narrow peaks and in dips. Those at the Fermi level are averaged over about 0.1 eV, so beside a steep edge they take in its tail.", "The rest of the states lies in shells that aren't named, such as most elements' outer s, or in no orbital, as between the atoms. Most metals' empty p shells aren't projected on, so their neighbours' counts and shares take in part of that weight.", "The remaining notes are on the crystal's structure and ground state.", "r²SCAN can give a metal moments that are too large, or that the real one lacks, and can choose the wrong order."], "structure": {"cell": {"a": 4.4, "b": 13.201, "c": 3.15}, "sites": [["Mo", "2a", 0, 0, 0], ["Mo", "4i", 0, 0.3327, 0], ["Mo", "4j", 0, 0.1635, 0.5], ["Mn", "2c", 0.5, 0, 0.5]], "relaxed_in": "r²SCAN", "starting_structure": "a calculated one from the Alexandria database"}, "values": {"filled_shells": {"Mo 4d": {"electrons_per_atom": 5.2, "centre_eV": -2.73, "lower_mark_eV": -4.6, "upper_mark_eV": -0.8}, "Mn 3d": {"electrons_per_atom": 5.6, "centre_eV": -2.45, "lower_mark_eV": -4.1, "upper_mark_eV": -0.6}}, "states_at_the_fermi_level_per_eV_per_atom": 0.6, "mean_states_per_eV_per_atom_in_ranges_from_the_fermi_level": {"−1.5 to 0 eV": 0.89, "−0.3 to 0 eV": 0.77, "0 to 0.3 eV": 0.62, "0 to 1.5 eV": 0.77}, "shares_at_the_fermi_level_percent": {"Mo 4d": 72, "Mn 3d": 13, "the rest": 15}, "states_at_the_fermi_level_per_eV_per_atom_of_its_element": {"Mo 4d": 0.52, "Mn 3d": 0.47}}, "ground_state": {"method": "r²SCAN", "program": "our DFT code", "energy_above_hull_meV_per_atom": 67, "magnetic_order": "ferromagnetic"}, "notes_on_the_results": {"notes": ["Within 1.5 eV of the Fermi level the density of states, per eV and atom and averaged over about 0.1 eV, is highest (1.20) at the lower end of that range. Within 1.5 eV of the Fermi level it is lowest (0.58) at +0.40 eV."]}, "run_times": {"this_property": ["Our DFT code, r²SCAN single point with density of states (6 atoms, 891 k-points, 5,376-point k-mesh for the density of states, spin-polarised): 1.7 min on 16 vCPUs (Intel Xeon)."]}}